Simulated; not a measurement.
{"material": "amorphous SiO₂/largely crystalline HfO₂ with an oxide layer of Mo, at 10.9×10¹⁴ cations/cm²", "family": "thinner and thicker dipole layers between amorphous silica and largely crystalline hafnia", "design": {"dopant": "Mo", "codopant": null, "share": 50, "cations": 12}, "added_cations_1e14_per_cm2": {"Mo": 10.88}, "method": "Learned potentials made this structure. NEP89 quenched the two films, and PET-MAD relaxed them, and then, with every mass set to 25 u, melted the middle of the stack at 5000 K, held it at 3200 K for 4.5 ps, cooled it to 1400 K in 9 ps and then to 100 K, and relaxed it. r²SCAN at 500 eV (PAW, Γ point, dipole correction) then relaxed it for up to 12 steps, towards 0.12 eV/Å. Atoms tagged 0 stayed where the potentials put them, and those tagged 2 moved as one body. The undoped stacks' and crystalline oxides' values were calculated beforehand in the DFT code, with the same PAW files. A threshold shift is the vacuum step of a blank, which is the same stack with a layer of HfO₂, less this stack's. The blank's layer has as many cations as this one. What HSE06 adds to the blank is taken from a blank with eight. No cell was tested for whether bonds still join the silica to the hafnia.", "check_against_measurements": "At this dose the method failed its check. With La, Al and Y, mean shifts from the blank were 0.37 V off, where predicting no shift gives 0.29, though the three came out in the measured order. From the stack with no layer, which wasn't the check's zero, they were 0.20 V off. The measured values were interpolated or scaled from other doses, and the other elements and quantities are unchecked at this one. No measured shift was compared for Mo.", "limits": "There is no silicon channel, gate metal or fixed charge, and the layer was put at the interface by hand. The potentials have no explicit long-range electrostatics. PET-MAD's energies favour large dipoles more than r²SCAN's do, so it probably exaggerates differences between layers. The slab's free faces can set its gap. The melt's height is fixed by an assumed volume for each oxide, which the added thickness mostly repeats.", "note": "This is one small glass. Its step scatters from glass to glass by 0.6 to 1.2 V, depending on the layer, so only the mean of many is a prediction. A state's shares are as the DFT code divides it among the atoms, and another division would give other shares.", "zero_of_the_shifts": "The blank only adds HfO₂ to HfO₂, which should shift nothing, yet its vacuum step lies 0.41 ± 0.05 V from that of the stack with no layer, for an unknown cause. So the zero of these shifts is unsure by about that much, and those from the blank were mostly more negative than the measured ones.", "threshold_shift_of_all_cells_V": {"mean": -0.455, "standard_error": 0.092, "cells": 126, "mean_from_the_stack_with_no_layer": -0.041}, "r2SCAN": {"vacuum_step_hafnia_less_silica_eV": -1.025, "slab_gap_eV": 1.891, "highest_filled_state_shares": {"Si": 0.0, "O": 0.96, "Hf": 0.04, "Mo": 0.0}, "lowest_empty_state_shares": {"Si": 0.0, "O": 0.39, "Hf": 0.02, "Mo": 0.59}, "threshold_shift_V": -0.827, "largest_force_left_eV_per_angstrom": 0.106, "dopants": {"Mo": {"effective_coordination_number": 3.76, "oxygen_bond_angstrom": 1.781, "share_of_its_oxygens_on_Si": 0.02, "share_of_its_oxygens_on_Hf": 0.39}}, "Si_O_Si_bridges": 47, "oxygens_on_one_Si": 2, "O_O_bonds": 0}, "structure_from_the_learned_potentials": {"cell_angstrom": [10.5, 10.5, 33.0], "elements": "Si O O O O O O Si O Si O O Si O Si Si O O O O O O O Si O Si Si Si O Si O O Si O Si O O O Si Si O O O O O O Si Si O O O O O O Si Si O O O O O Si Si O O O O Si O Si O Si Hf O O Hf O O Hf Hf Hf O O Hf O O Hf O O O O O O Hf Hf O O Hf O O O O O O O O Hf O O Hf O O Hf Hf O O Hf O O O O O O Hf O Hf O O O Hf O O O Hf Hf Hf Hf O O O O O Hf Hf Mo O O Mo O O O O O Mo O O O O O O O O O Mo O O Mo Mo O O O Mo O O O O O O O Mo O Mo O O O O Mo O O O Mo Mo", "tags": "111010101010111010011001010101100011111010010110000111001101001101000001211112221112221121212212111211121112221221221211222121111212212121212222111111111111111111111111111111111111111111111111", "positions_angstrom": [[7.277, 3.985, 11.826], [2.304, 10.278, 11.265], [9.521, 0.927, 16.39], [4.388, 4.452, 6.094], [2.626, 7.586, 11.563], [7.135, 4.186, 6.026], [2.518, 2.402, 11.843], [8.097, 5.47, 6.402], [6.457, 2.636, 12.121], [2.338, 1.19, 5.838], [6.428, 1.335, 9.83], [5.652, 2.505, 7.471], [5.744, 7.443, 9.617], [7.147, 6.638, 9.777], [9.864, 5.023, 12.378], [0.326, 8.301, 8.463], [8.257, 8.325, 11.785], [5.387, 7.601, 8.071], [7.51, 8.94, 7.005], [6.943, 0.0, 12.13], [4.191, 5.928, 12.771], [2.685, 3.723, 7.806], [7.8, 0.941, 7.595], [1.77, 3.625, 11.083], [9.202, 10.196, 5.449], [6.131, 1.213, 11.426], [0.176, 9.542, 5.781], [3.466, 6.229, 11.358], [9.549, 5.746, 5.701], [3.163, 1.127, 11.077], [9.705, 6.184, 11.263], [5.148, 8.707, 5.809], [6.307, 1.23, 8.243], [0.181, 9.492, 7.395], [1.748, 8.799, 10.986], [6.649, 5.338, 12.436], [9.549, 8.132, 9.443], [4.586, 6.559, 10.257], [7.34, 5.191, 9.101], [5.132, 10.328, 6.066], [5.925, 8.928, 16.603], [1.743, 5.409, 5.866], [5.978, 4.854, 8.308], [2.707, 4.918, 10.791], [0.517, 6.892, 7.673], [3.352, 1.585, 9.512], [5.682, 6.392, 13.194], [0.481, 6.482, 6.099], [0.49, 7.967, 5.313], [2.345, 2.781, 5.38], [3.814, 0.568, 5.52], [6.006, 8.849, 10.366], [1.627, 8.608, 9.372], [0.683, 4.18, 12.111], [2.765, 4.144, 6.236], [6.256, 7.944, 6.741], [7.544, 4.082, 10.228], [3.2, 3.126, 18.757], [8.501, 5.274, 7.977], [4.602, 0.838, 11.681], [6.557, 0.323, 5.403], [7.849, 10.387, 6.334], [6.779, 8.924, 11.807], [0.294, 8.622, 11.661], [1.267, 0.123, 5.208], [1.212, 2.951, 9.677], [5.297, 0.058, 7.691], [2.272, 2.344, 8.551], [1.971, 1.234, 7.422], [5.749, 4.013, 6.917], [7.004, 6.656, 6.122], [9.55, 7.796, 11.039], [9.809, 2.19, 27.356], [4.848, 9.649, 22.588], [2.582, 5.251, 22.144], [0.509, 5.636, 23.574], [7.483, 9.299, 22.162], [3.411, 3.939, 27.783], [1.968, 7.438, 26.261], [4.559, 5.688, 27.349], [1.145, 0.48, 21.706], [2.067, 4.091, 24.238], [10.412, 5.904, 21.605], [9.807, 5.69, 27.365], [5.809, 5.688, 25.764], [5.851, 0.437, 27.73], [3.722, 5.732, 23.75], [9.997, 3.914, 23.466], [8.659, 7.441, 27.792], [4.55, 3.944, 24.065], [8.662, 0.446, 27.791], [2.528, 0.481, 24.133], [8.66, 3.938, 27.786], [4.557, 9.185, 27.355], [8.85, 8.918, 23.663], [0.558, 9.183, 25.78], [7.544, 2.204, 22.119], [2.823, 3.85, 20.718], [8.492, 2.43, 19.313], [0.602, 3.941, 27.729], [9.879, 7.282, 23.861], [3.578, 8.058, 15.296], [2.043, 3.465, 16.31], [3.086, 9.186, 25.967], [5.036, 1.845, 23.037], [1.859, 9.245, 22.191], [8.935, 2.323, 23.72], [8.338, 2.191, 25.967], [0.602, 0.44, 27.73], [7.224, 7.44, 26.258], [7.413, 3.76, 24.157], [3.41, 7.438, 27.782], [9.809, 9.189, 27.367], [6.074, 7.746, 22.432], [8.337, 9.192, 25.98], [3.083, 5.688, 25.966], [6.074, 3.788, 22.733], [0.565, 2.189, 25.774], [10.197, 3.384, 14.902], [5.455, 5.721, 22.452], [0.557, 5.693, 25.778], [3.089, 2.187, 25.973], [5.851, 3.945, 27.73], [3.243, 2.368, 23.775], [3.411, 0.436, 27.786], [3.15, 9.062, 23.636], [9.771, 8.539, 21.504], [1.443, 1.151, 15.187], [0.01, 0.294, 20.011], [7.225, 0.441, 26.263], [5.518, 8.59, 20.35], [8.336, 5.691, 25.977], [5.85, 7.434, 27.726], [4.915, 6.956, 16.328], [7.222, 3.941, 26.258], [6.435, 0.484, 22.543], [4.557, 2.188, 27.362], [2.111, 7.182, 24.126], [5.811, 2.194, 25.779], [7.278, 7.728, 24.077], [0.601, 7.44, 27.739], [5.812, 9.184, 25.773], [1.973, 3.938, 26.257], [1.974, 0.437, 26.259], [3.612, 3.38, 17.067], [0.402, 9.374, 17.694], [4.416, 4.932, 16.726], [9.361, 7.046, 20.727], [8.741, 3.873, 12.457], [9.73, 5.767, 13.837], [5.951, 7.948, 12.798], [3.18, 0.369, 20.533], [4.882, 10.482, 14.523], [9.861, 3.618, 19.019], [8.706, 7.613, 18.964], [7.762, 6.781, 21.377], [5.851, 6.315, 14.788], [3.168, 5.665, 19.638], [1.857, 6.238, 14.11], [7.68, 0.443, 24.164], [4.315, 1.898, 16.377], [9.146, 5.095, 19.471], [6.362, 6.89, 17.812], [1.817, 7.45, 15.292], [8.177, 5.281, 16.097], [2.214, 2.293, 22.009], [5.421, 0.227, 16.089], [9.758, 5.169, 15.574], [8.477, 7.978, 16.244], [4.538, 7.573, 23.789], [10.145, 3.953, 17.266], [9.97, 0.145, 18.263], [5.932, 3.071, 18.353], [2.699, 6.896, 17.214], [0.272, 6.439, 16.31], [6.007, 0.856, 20.42], [4.796, 3.253, 20.867], [0.561, 1.768, 18.006], [8.207, 10.048, 18.238], [7.608, 8.208, 17.649], [6.906, 0.994, 15.956], [2.353, 7.08, 18.978], [0.679, 7.082, 19.412], [7.023, 4.244, 20.666], [3.133, 8.574, 19.425], [0.822, 3.576, 20.042], [0.354, 2.084, 16.046], [10.126, 0.752, 22.965], [4.698, 10.497, 18.186], [0.885, 8.735, 14.731], [4.6, 10.07, 19.878], [6.49, 2.769, 19.92]]}, "structure_after_r2SCAN": {"cell_angstrom": [10.5, 10.5, 33.0], "elements": "Si O O O O O O Si O Si O O Si O Si Si O O O O O O O Si O Si Si Si O Si O O Si O Si O O O Si Si O O O O O O Si Si O O O O O O Si Si O O O O O Si Si O O O O Si O Si O Si Hf O O Hf O O Hf Hf Hf O O Hf O O Hf O O O O O O Hf Hf O O Hf O O O O O O O O Hf O O Hf O O Hf Hf O O Hf O O O O O O Hf O Hf O O O Hf O O O Hf Hf Hf Hf O O O O O Hf Hf Mo O O Mo O O O O O Mo O O O O O O O O O Mo O O Mo Mo O O O Mo O O O O O O O Mo O Mo O O O O Mo O O O Mo Mo", "tags": "111010101010111010011001010101100011111010010110000111001101001101000001211112221112221121212212111211121112221221221211222121111212212121212222111111111111111111111111111111111111111111111111", "positions_angstrom": [[7.283, 4.01, 11.844], [2.322, 10.267, 11.26], [9.666, 0.872, 16.787], [4.388, 4.452, 6.094], [2.628, 7.576, 11.589], [7.135, 4.186, 6.026], [2.496, 2.383, 11.85], [8.097, 5.47, 6.402], [6.45, 2.662, 12.109], [2.338, 1.19, 5.838], [6.425, 1.334, 9.833], [5.652, 2.505, 7.471], [5.736, 7.437, 9.624], [7.146, 6.645, 9.771], [9.873, 5.007, 12.482], [0.326, 8.301, 8.463], [8.259, 8.375, 11.776], [5.387, 7.601, 8.071], [7.51, 8.94, 7.005], [6.919, 0.016, 12.148], [4.22, 5.985, 12.834], [2.685, 3.723, 7.806], [7.8, 0.941, 7.595], [1.766, 3.619, 11.099], [9.202, 10.196, 5.449], [6.126, 1.231, 11.43], [0.176, 9.542, 5.781], [3.493, 6.231, 11.408], [9.549, 5.746, 5.701], [3.161, 1.125, 11.076], [9.685, 6.215, 11.426], [5.148, 8.707, 5.809], [6.307, 1.23, 8.243], [0.181, 9.492, 7.395], [1.76, 8.789, 10.991], [6.645, 5.367, 12.432], [9.571, 8.093, 9.471], [4.59, 6.542, 10.278], [7.342, 5.195, 9.102], [5.132, 10.328, 6.066], [6.094, 8.802, 16.855], [1.743, 5.409, 5.866], [5.978, 4.854, 8.308], [2.729, 4.908, 10.878], [0.517, 6.892, 7.673], [3.352, 1.589, 9.515], [5.721, 6.407, 13.264], [0.481, 6.482, 6.099], [0.49, 7.967, 5.313], [2.345, 2.781, 5.38], [3.814, 0.568, 5.52], [5.971, 8.828, 10.416], [1.627, 8.597, 9.38], [0.653, 4.148, 12.11], [2.765, 4.144, 6.236], [6.256, 7.944, 6.741], [7.585, 4.114, 10.253], [3.474, 3.073, 19.104], [8.501, 5.274, 7.977], [4.598, 0.865, 11.701], [6.557, 0.323, 5.403], [7.849, 10.387, 6.334], [6.77, 8.935, 11.84], [0.309, 8.632, 11.678], [1.267, 0.123, 5.208], [1.221, 2.966, 9.68], [5.297, 0.058, 7.691], [2.272, 2.344, 8.551], [1.971, 1.234, 7.422], [5.749, 4.013, 6.917], [7.004, 6.656, 6.122], [9.558, 7.806, 11.077], [9.917, 2.121, 27.75], [4.987, 9.574, 22.985], [2.83, 5.147, 22.488], [0.613, 5.575, 23.978], [7.631, 9.221, 22.546], [3.519, 3.869, 28.177], [2.076, 7.368, 26.655], [4.667, 5.618, 27.743], [1.304, 0.411, 22.117], [2.203, 4.04, 24.612], [10.603, 5.827, 21.991], [9.915, 5.62, 27.759], [5.917, 5.619, 26.158], [5.959, 0.368, 28.125], [3.871, 5.648, 24.154], [10.117, 3.841, 23.874], [8.767, 7.371, 28.186], [4.694, 3.86, 24.474], [8.77, 0.377, 28.185], [2.655, 0.412, 24.509], [8.768, 3.868, 28.181], [4.666, 9.115, 27.749], [8.974, 8.865, 24.064], [0.666, 9.113, 26.174], [7.682, 2.121, 22.502], [2.964, 3.774, 21.072], [8.734, 2.351, 19.691], [0.71, 3.871, 28.124], [10.01, 7.232, 24.247], [3.753, 7.813, 15.478], [2.205, 3.369, 16.71], [3.194, 9.117, 26.361], [5.161, 1.77, 23.407], [2.011, 9.173, 22.582], [9.062, 2.243, 24.13], [8.446, 2.121, 26.362], [0.71, 0.37, 28.124], [7.332, 7.37, 26.652], [7.55, 3.674, 24.554], [3.519, 7.368, 28.176], [9.918, 9.119, 27.761], [6.227, 7.653, 22.826], [8.445, 9.122, 26.374], [3.191, 5.618, 26.36], [6.22, 3.705, 23.142], [0.673, 2.119, 26.168], [10.412, 3.238, 15.19], [5.628, 5.631, 22.858], [0.665, 5.623, 26.172], [3.198, 2.117, 26.367], [5.96, 3.875, 28.124], [3.376, 2.303, 24.169], [3.519, 0.366, 28.18], [3.29, 8.982, 24.033], [9.921, 8.456, 21.864], [1.629, 1.013, 15.658], [0.148, 0.245, 20.42], [7.333, 0.371, 26.657], [5.672, 8.515, 20.74], [8.444, 5.621, 26.371], [5.959, 7.365, 28.12], [5.162, 6.83, 16.497], [7.33, 3.871, 26.652], [6.563, 0.403, 22.917], [4.666, 2.118, 27.756], [2.243, 7.092, 24.506], [5.92, 2.125, 26.173], [7.41, 7.659, 24.473], [0.709, 7.37, 28.133], [5.92, 9.114, 26.167], [2.081, 3.868, 26.651], [2.082, 0.367, 26.653], [3.809, 3.31, 17.401], [0.555, 9.355, 18.116], [4.615, 4.855, 16.977], [9.525, 6.952, 21.109], [8.714, 3.891, 12.548], [9.875, 5.616, 14.007], [6.003, 7.966, 12.888], [3.334, 0.278, 20.875], [4.899, 10.378, 14.909], [10.035, 3.562, 19.334], [8.833, 7.514, 19.345], [7.936, 6.691, 21.785], [5.974, 6.258, 14.856], [3.279, 5.585, 19.946], [2.012, 5.957, 14.389], [7.802, 0.372, 24.552], [4.547, 1.839, 16.751], [9.324, 5.029, 19.836], [6.57, 6.769, 18.051], [1.998, 7.207, 15.536], [8.325, 5.146, 16.246], [2.374, 2.227, 22.377], [5.573, 0.11, 16.426], [9.915, 5.018, 15.751], [8.708, 7.886, 16.612], [4.673, 7.489, 24.162], [10.223, 3.855, 17.551], [10.102, 0.11, 18.676], [6.197, 2.996, 18.733], [2.839, 6.87, 17.506], [0.433, 6.249, 16.55], [6.158, 0.762, 20.792], [4.978, 3.164, 21.228], [0.731, 1.708, 18.39], [8.348, 9.959, 18.592], [7.8, 8.103, 17.993], [7.054, 0.853, 16.17], [2.501, 7.015, 19.278], [0.831, 7.018, 19.739], [7.23, 4.158, 21.066], [3.311, 8.477, 19.784], [1.028, 3.543, 20.338], [0.522, 1.991, 16.441], [10.266, 0.672, 23.365], [4.884, 10.369, 18.52], [1.08, 8.484, 14.939], [4.761, 9.984, 20.228], [6.637, 2.702, 20.341]]}, "run_times": ["melt and quench of 2 cells with the learned potential PET-MAD, 64 runs (192 atoms): 2,609 to 7,186 s each on 4 vCPUs (AMD EPYC, Intel Xeon).", "r²SCAN relaxation, 127 runs (192 atoms): 134 to 1,825 s each on 16 vCPUs (AMD EPYC, Intel Xeon).", "HSE06 single point, 4 runs (192 atoms): 673 to 874 s each on 16 vCPUs (AMD EPYC)."]}